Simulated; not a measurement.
{"title": "Ligand's decomposition on a metal, on bare Ru(0001): first Et is adsorbed alone; and in this step it breaks at its C–H bond", "sort": "ligand's decomposition on a metal", "process": "Steps of this sort occur in chemical vapour and atomic layer deposition. These molecules and this surface are one of many combinations that were calculated for comparison, and need not be a working process.", "equation": "Et* → CH₂=CH₂* + H*", "notation": "A star marks what is bound to the surface.", "surface": "bare Ru(0001), carrying the product of C₂H₆ → Et* + H", "molecules": ["C₂H₆, ethane"], "series": [{"series": "on several surfaces: first Et is adsorbed alone; and in this step it breaks at its C–H bond", "what_changes": "the surface", "here": "bare Ru(0001)"}, {"series": "on bare Ru(0001): first L is adsorbed alone; and in this step it breaks at its C–H bond", "what_changes": "the ligand L", "here": "Et"}], "method": {"slab": "The slab was cut from the bulk crystal, with 4 atomic layers. The lowest 2 are held at the bulk's places. The cell has r²SCAN+rVV10's own lattice constants. For this record DFT relaxed all but the 32 held atoms of the slab's 71 (Ru₆₄C₂H₅), in a periodic cell of 10.79 by 10.79 Å at 120° (1.01 nm²) that is 22.5 Å high.", "dft": "Plane-wave PAW DFT in our DFT code, with a cutoff of 510 eV (around which the plane waves fade out), a 3×3 mesh of k-points shifted from Γ by 0.5 and 0.5 of a step, Gaussian smearing of 0.2 eV and a dipole correction. Structures were converged on r²SCAN+rVV10's own forces, to 0.03 eV/Å unless a doubt says otherwise, by our optimiser, in which a learned potential only chooses the next point. Each energy is then a single point with a search for lower electronic states, magnetic ones included. The values in rev-vdW-DF2 and RPBE are such single points on r²SCAN+rVV10's structures, and not those methods' own minima or saddles. RPBE has no dispersion term, so can put a state that dispersion binds, as it does a large adsorbed molecule, far too high.", "search": "Paths were searched with the potential PET-MAD (PET-MAD-S 1.6, learned from r²SCAN without spin), with D3(BJ) added. From 9 choices of reacting atoms it relaxed 200 poses with the bonds half made, tried to climb from 12 of them to saddles, and drove the bonds from 20 other starts, and found 26 paths, repeats included. The choices were of these sorts: with the ligand's H brought to a Ru atom bonded to one C and nine Ru; with the ligand's H brought to a Ru atom bonded to nine Ru. A second learned potential made 135 further searches for saddles. The path that is given began as the second potential's proposal. 7 of the lowest paths were then tried in DFT. The record gives one that runs downhill from the gas if there is one, and otherwise the lowest, preferring those without side reactions. Each saddle has a negative curvature in DFT, and was followed down on both sides. A lower path, or another reaction altogether, may exist.", "zero_point_terms": "They are harmonic, from the vibrations of 10 atoms at and around the reacting bonds, with all the others held. Each is for r²SCAN+rVV10's own states, and needn't suit a method whose value is between others.", "warnings": "The optimiser's points go through the program's interface for dynamics, which can warn of a trajectory's energy whenever the search jumps to an unrelated structure. A real change of electronic state at a given structure shows against its single point, and is then listed as a doubt."}, "known_errors": ["This sort of step passed our check against measurements. Against 3 measured barriers to breaking a C–H bond of an alkyl or of formate, on Cu and Al, with zero-point terms added, r²SCAN+rVV10 was off by 0.17 eV on average (16% of their mean size), and too low in each. On the same structures the error was 0.20 eV (19%) in rev-vdW-DF2, 0.23 eV (22%) in RPBE. Of 2 differences over 0.3 eV between those cases, r²SCAN+rVV10 had the right sign in 2, and was off by 0.21 eV (30%) on average. One reference rests on a desorption peak with an assumed prefactor, and no other bond or metal was checked.", "In 97 random steps of this kind, searched with one potential, a second search with twice the tries found a path more than 0.1 eV lower, or one with no barrier, in 16, where barriers averaged 0.9 eV. Three slower ones hadn't ended, and neither search can find a mechanism that wasn't among its routes.", "On our structures, mostly of non-metals, VASP's single points repeated 133 of r²SCAN+rVV10's barriers to 0.008 eV on average (1% of their mean size), and 159 reaction energies to 0.012 eV (1%). A finer k-mesh moved such values by under 0.01 eV on average (under 1%), and by 0.17 eV at most.", "Energies are electronic ones, extrapolated to no smearing, with no zero-point, thermal or entropy terms and no spin–orbit coupling. They hold for this slab and coverage, and the slab's size wasn't varied for this case."], "reacting_bonds": {"site_and_mechanism": "with the ligand's H brought to a Ru atom bonded to one C and nine Ru (as the search began, since a pair that it drew together doesn't meet on the path)", "bonds_to_break": ["C66–H71"], "pairs_that_the_search_drew_together": ["H71–Ru54"], "bonds_free_to_break_or_stay": ["C65–Ru54", "C65–Ru55", "C65–Ru59"]}, "outcome": "One saddle was found on the path.", "values": [{"quantity": "barrier", "definition": "The energy of the saddle less that of the surface before the step. The path itself starts 0.06 eV above the latter, and no barrier between those two was calculated.", "eV": {"r²SCAN+rVV10": 0.2, "rev-vdW-DF2": 0.24, "RPBE": 0.41}, "agreement": "The slab's 2 methods with dispersion span 0.04 eV, or 20% of r²SCAN+rVV10's value.", "zero_point_term_to_add_eV": {"r²SCAN+rVV10": -0.15}}, {"quantity": "reverse barrier", "definition": "The energy of the saddle less that of the path's end.", "eV": {"r²SCAN+rVV10": 0.48, "rev-vdW-DF2": 0.45, "RPBE": 0.41}, "agreement": "The slab's 2 methods with dispersion span 0.03 eV, or 6% of r²SCAN+rVV10's value.", "zero_point_term_to_add_eV": {"r²SCAN+rVV10": -0.03}}, {"quantity": "reaction energy", "definition": "The energy of the path's end less that of the surface before the step. It's negative where the step releases energy. The product is the minimum in which this path ends, and may not be the lowest.", "eV": {"r²SCAN+rVV10": -0.28, "rev-vdW-DF2": -0.21, "RPBE": 0.0}, "agreement": "The slab's 2 methods with dispersion agree on the sign, and span 0.07 eV, or 25% of r²SCAN+rVV10's value.", "zero_point_term_to_add_eV": {"r²SCAN+rVV10": -0.12}}, {"quantity": "reaction energy to the lowest product found", "definition": "The same equation's energy, to the lowest product of a separate search over sites and conformers, which a learned potential proposed and DFT relaxed. No path to that product was calculated. This case's series take this value. Its route or site, before it relaxed: with the ligand's H brought to a Ru atom bonded to nine Ru. In it C65 is bonded to H68, H67, C66, Ru55 and Ru54; C66 is bonded to H71, H69, C65, Ru55 and Ru50; H70 is bonded to Ru55, Ru60 and Ru56.", "eV": {"r²SCAN+rVV10": -0.5, "rev-vdW-DF2": -0.41, "RPBE": -0.18}, "agreement": "The slab's 2 methods with dispersion agree on the sign, and span 0.09 eV, or 18% of r²SCAN+rVV10's value. RPBE, without dispersion, has the same sign as r²SCAN+rVV10."}], "rate_constants": {"about": "log₁₀ of rates in s⁻¹ over one saddle at one site, by harmonic transition-state theory. Each takes its method's energies, and r²SCAN+rVV10's quantum vibrations of the atoms that the zero-point terms cover, with those under 50 cm⁻¹ raised to that. The spread is that of the methods with dispersion. It isn't the whole error, since tunnelling, other paths, anharmonic motion and the other atoms' entropy are left out. None is given where a barrier is too low for the theory, or from a molecule that the method binds by under 3kT. They haven't been checked against measurements, and aren't rates of growth or etching.", "tables": [{"of": "From the surface before the step over the saddle.", "rates": [{"celsius": 100, "log10_per_second": {"r²SCAN+rVV10": 11.8, "rev-vdW-DF2": 11.3, "RPBE": 8.9}, "spread_in_decades": 0.5}, {"celsius": 200, "log10_per_second": {"r²SCAN+rVV10": 12.0, "rev-vdW-DF2": 11.6, "RPBE": 9.7}, "spread_in_decades": 0.4}, {"celsius": 300, "log10_per_second": {"r²SCAN+rVV10": 12.2, "rev-vdW-DF2": 11.8, "RPBE": 10.2}, "spread_in_decades": 0.4}, {"celsius": 400, "log10_per_second": {"r²SCAN+rVV10": null, "rev-vdW-DF2": 12.0, "RPBE": 10.6}}]}, {"of": "Backwards from the path's end over the saddle.", "rates": [{"celsius": 100, "log10_per_second": {"r²SCAN+rVV10": 6.9, "rev-vdW-DF2": 7.3, "RPBE": 7.9}, "spread_in_decades": 0.4}, {"celsius": 200, "log10_per_second": {"r²SCAN+rVV10": 8.3, "rev-vdW-DF2": 8.6, "RPBE": 9.1}, "spread_in_decades": 0.3}, {"celsius": 300, "log10_per_second": {"r²SCAN+rVV10": 9.2, "rev-vdW-DF2": 9.5, "RPBE": 9.8}, "spread_in_decades": 0.3}, {"celsius": 400, "log10_per_second": {"r²SCAN+rVV10": 9.9, "rev-vdW-DF2": 10.1, "RPBE": 10.4}, "spread_in_decades": 0.2}]}]}, "states": {"about": "All of these are r²SCAN+rVV10's, unless a key names another method. An atom's number is its place in the cell, and a bonded neighbour is any atom within about 1.3 times the sum of the covalent radii, which at a saddle can be a mere contact. Energies count from the surface before the step, with any arriving gas far away. An imaginary wavenumber is from DFT's curvature along a direction that the optimiser's model gave, so its size is a lower limit. Stiff vibrations are the harmonic ones above 1300 cm⁻¹, of the atoms around the reacting bonds alone. A d band's centre is taken from 10 eV below the Fermi level to 5 eV above. The dipole is the whole cell's, and is positive where its positive end is on top.", "in_order": [{"state": "the surface before the step", "is": "a minimum", "energy_eV": 0.0, "lengths_Å": {"C66–H71": 1.09, "H71–Ru54": 4.28, "C65–Ru54": 2.37, "C65–Ru55": 2.17, "C65–Ru59": 2.37}, "bonded_neighbours_Å": {"Ru54": "H67 1.95, C65 2.37, 9 Ru at 2.59 to 2.75", "Ru55": "C65 2.17, 9 Ru at 2.59 to 2.75", "Ru59": "H68 1.96, C65 2.37, 9 Ru at 2.59 to 2.75", "C65": "H68 1.15, H67 1.15, C66 1.54, Ru55 2.17, Ru54 2.37, Ru59 2.37", "C66": "H69 1.09, H70 1.09, H71 1.09, C65 1.54", "H71": "C66 1.09"}, "bader_charges_e": {"Ru54": 0.05, "Ru55": 0.11, "Ru59": 0.05, "C65": -0.32, "C66": 0.06, "H71": 0.01}, "work_function_eV": 4.6, "d_band_centres_from_the_fermi_level_eV": {"Ru54": -1.79, "Ru55": -1.74, "Ru59": -1.79}, "dipole_e_Å": 0.32}, {"state": "the path's start", "is": "a minimum", "energy_eV": 0.06, "lengths_Å": {"C66–H71": 1.17, "H71–Ru54": 3.82, "C65–Ru54": 2.28, "C65–Ru55": 2.28, "C65–Ru59": 3.56}, "other_bonds_since_the_reactants": "Ru50–C65, Ru50–C66, Ru50–H71 and Ru55–H68 formed, and Ru59–H68 parted"}, {"state": "the saddle", "is": "a saddle", "energy_eV": 0.2, "lengths_Å": {"C66–H71": 1.49, "H71–Ru54": 3.93, "C65–Ru54": 2.33, "C65–Ru55": 2.33, "C65–Ru59": 3.63}, "imaginary_wavenumber_per_cm": 900, "stiff_vibrations_per_cm": [1448, 1767, 2542, 2597, 3076, 3160], "bonded_neighbours_Å": {"Ru54": "C65 2.33, 9 Ru at 2.58 to 2.75", "Ru55": "C65 2.33, 9 Ru at 2.58 to 2.75", "Ru59": "9 Ru at 2.55 to 2.73", "C65": "H67 1.13, H68 1.13, C66 1.47, Ru50 2.20, Ru55 2.33, Ru54 2.33", "C66": "H69 1.09, H70 1.09, C65 1.47, Ru50 2.21", "H71": "Ru50 1.70"}, "bader_charges_e": {"Ru54": 0.03, "Ru55": 0.03, "Ru59": -0.06, "C65": -0.3, "C66": -0.09, "H71": -0.05}, "work_function_eV": 4.41, "dipole_e_Å": 0.42, "other_bonds_since_the_reactants": "Ru50–C65, Ru50–C66 and Ru50–H71 formed, and Ru59–H68 parted"}, {"state": "the path's end", "is": "a minimum", "energy_eV": -0.28, "lengths_Å": {"C66–H71": 2.35, "H71–Ru54": 4.31, "C65–Ru54": 2.28, "C65–Ru55": 2.28, "C65–Ru59": 3.52}, "stiff_vibrations_per_cm": [1461, 2431, 2493, 3094, 3187], "bonded_neighbours_Å": {"Ru54": "H67 1.97, C65 2.28, 9 Ru at 2.58 to 2.76", "Ru55": "H68 1.96, C65 2.28, 9 Ru at 2.58 to 2.76", "Ru59": "9 Ru at 2.54 to 2.74", "C65": "H67 1.14, H68 1.15, C66 1.43, Ru50 2.23, Ru55 2.28, Ru54 2.28", "C66": "H70 1.08, H69 1.08, C65 1.43, Ru50 2.16", "H71": "Ru50 1.82, Ru61 1.87, Ru62 1.87"}, "bader_charges_e": {"Ru54": 0.03, "Ru55": 0.03, "Ru59": -0.06, "C65": -0.31, "C66": -0.1, "H71": -0.25}, "work_function_eV": 4.58, "dipole_e_Å": 0.33, "other_bonds_since_the_reactants": "Ru50–C65, Ru50–C66, Ru50–H71, Ru55–H68, Ru61–H71 and Ru62–H71 formed, and Ru59–H68 parted"}]}, "structures": {"about": "Positions in Å of the reacting groups and the atoms that hold them, with the vacuum along +z. The slab is periodic in its plane, so two bonded atoms may be printed a cell apart. The minima and saddles are r²SCAN+rVV10's.", "the path's start": "Ru50 -0.01 3.11 12.44; Ru54 2.72 3.10 12.33; Ru55 1.34 5.48 12.33; Ru59 4.08 5.47 12.29; Ru61 -1.36 0.76 12.29; Ru62 -2.72 3.12 12.29; C65 1.37 3.91 13.99; C66 0.26 3.27 14.80; H67 2.37 3.46 14.27; H68 1.48 5.01 14.27; H69 -0.28 4.00 15.40; H70 0.62 2.44 15.41; H71 -0.60 2.76 14.20", "the saddle": "Ru50 -0.01 3.11 12.44; Ru54 2.72 3.10 12.33; Ru55 1.34 5.48 12.33; Ru59 4.07 5.47 12.30; Ru61 -1.37 0.75 12.30; Ru62 -2.74 3.12 12.30; C65 1.31 3.88 14.02; C66 0.16 3.21 14.64; H67 2.30 3.39 14.29; H68 1.38 4.98 14.29; H69 -0.53 3.86 15.17; H70 0.38 2.29 15.18; H71 -0.89 2.58 13.79", "the path's end": "Ru50 0.01 3.12 12.48; Ru54 2.73 3.10 12.33; Ru55 1.35 5.49 12.33; Ru59 4.09 5.48 12.29; Ru61 -1.37 0.73 12.31; Ru62 -2.75 3.12 12.31; C65 1.42 3.94 14.00; C66 0.30 3.30 14.61; H67 2.43 3.45 14.24; H68 1.50 5.06 14.24; H69 -0.47 3.92 15.07; H70 0.44 2.33 15.08; H71 -1.39 2.31 13.31"}, "run_times": ["search for the lowest product with the learned potential PET-MAD and D3(BJ), 2 runs (71 to 72 atoms): 126 to 206 s each on 16 vCPUs (AMD EPYC, Intel Xeon).", "first guesses at the step's saddles with the learned potential PET-MAD and D3(BJ), 2 runs (71 to 72 atoms): 160 to 237 s each on 16 vCPUs (AMD EPYC).", "relaxations with a learned potential, and not DFT, 2 runs (71 atoms): 21 to 27 s each on one shared H100.", "checks of the proposed structures with the learned potential PET-MAD and D3(BJ), 3 runs (71 to 72 atoms): 21 to 112 s each on 8 vCPUs (AMD EPYC, Intel Xeon).", "r²SCAN+rVV10 relaxation in our DFT code, with the learned potential PET-MAD choosing the steps, 10 runs (64 to 71 atoms): 63 to 815 s each on 16 vCPUs (AMD EPYC, Intel Xeon).", "r²SCAN+rVV10 single point in our DFT code, with a search for lower electronic states, 13 runs (64 to 71 atoms): 371 to 2,763 s each on 16 vCPUs (AMD EPYC, AMD EPYC 9755, Intel Xeon, Intel Xeon 6975P-C).", "r²SCAN+rVV10 relaxation of a molecule in our DFT code, with the learned potential PET-MAD choosing the steps (8 atoms): 16 s on 8 vCPUs (AMD EPYC).", "r²SCAN+rVV10 single point of a molecule in our DFT code, with a search for lower electronic states (8 atoms): 13 s on 8 vCPUs (AMD EPYC).", "search for the step's paths with the learned potential PET-MAD and D3(BJ) (71 atoms): 1,883 s on 16 vCPUs (Intel Xeon).", "searches for saddles and their ends with a learned potential, and not DFT, 3 runs (71 atoms): 3 to 77 s each on one shared H100.", "turning groups about their bonds, with no energies: 2 s on 4 vCPUs (Intel Xeon).", "r²SCAN+rVV10 search for saddles and their ends in our DFT code, with the learned potential PET-MAD choosing the steps (71 atoms): 2,653 s on 16 vCPUs (Intel Xeon).", "rev-vdW-DF2 single point in our DFT code, with a search for lower electronic states, 2 runs (71 atoms): 213 to 420 s each on 16 vCPUs (AMD EPYC, AMD EPYC 9755).", "RPBE single point in our DFT code, with a search for lower electronic states, 2 runs (71 atoms): 341 to 384 s each on 16 vCPUs (Intel Xeon, Intel Xeon 6975P-C).", "rev-vdW-DF2 single points on 2 structures in our DFT code, with a search for lower electronic states (71 atoms): 673 s on 16 vCPUs (Intel Xeon).", "RPBE single points on 2 structures in our DFT code, with a search for lower electronic states (71 atoms): 509 s on 16 vCPUs (AMD EPYC).", "r²SCAN+rVV10 force constants by finite differences in our DFT code, 3 runs (71 atoms): 1,248 to 3,034 s each on 16 vCPUs (AMD EPYC)."]}